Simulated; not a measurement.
{"material": "amorphous SiO₂/largely crystalline HfO₂ with an oxide layer of 75% Pa and 25% V", "family": "dipole layers between amorphous silica and largely crystalline hafnia", "design": {"dopant": "V", "codopant": "Pa", "share": 75}, "added_cations_1e14_per_cm2": {"Pa": 5.44, "V": 1.81}, "method": "Learned potentials made this structure. NEP89 quenched the two films, and PET-MAD relaxed them, and then, with every mass set to 25 u, melted the middle of the stack at 5000 K, held it at 3200 K for 4.5 ps, cooled it to 1400 K in 9 ps and then to 100 K, and relaxed it. r²SCAN at 500 eV (PAW, Γ point, dipole correction) then relaxed it for up to 12 steps, towards 0.12 eV/Å. Atoms tagged 0 stayed where the potentials put them, and those tagged 2 moved as one body. The undoped stacks' and crystalline oxides' values were calculated beforehand in the DFT code, with the same PAW files. A threshold shift is the vacuum step of a blank, which is the same stack with a layer of HfO₂, less this stack's.", "check_against_measurements": "This method missed its check: for six elements, differences between mean shifts were 0.32 V off, where 0.25 was allowed and predicting no change gives 0.44. That supports a large change's direction, and not its size. The other quantities are unchecked. No measured shift was compared for Pa. No measured shift was compared for V.", "limits": "There is no silicon channel, gate metal or fixed charge, and the layer was put at the interface by hand. The potentials have no explicit long-range electrostatics. PET-MAD's energies favour large dipoles more than r²SCAN's do, so it probably exaggerates differences between layers. The slab's free faces can set its gap. The melt's height is fixed by an assumed volume for each oxide, which the added thickness mostly repeats.", "note": "This is one small glass. Its step scatters from glass to glass by 0.6 to 1.2 V, depending on the layer, so only the mean of many is a prediction. A state's shares are as the DFT code divides it among the atoms, and another division would give other shares.", "zero_of_the_shifts": "The blank only adds HfO₂ to HfO₂, which should shift nothing, yet its vacuum step lies 0.26 ± 0.05 V from that of the stack with no layer, for an unknown cause. So the zero of these shifts is unsure by about that much, and those from the blank were mostly more negative than the measured ones.", "threshold_shift_of_all_cells_V": {"mean": -0.267, "standard_error": 0.06, "cells": 127, "mean_from_the_stack_with_no_layer": -0.001}, "r2SCAN": {"vacuum_step_hafnia_less_silica_eV": -0.23, "slab_gap_eV": 1.201, "highest_filled_state_shares": {"Si": 0.0, "O": 0.94, "Hf": 0.06, "V": 0.0, "Pa": 0.0}, "lowest_empty_state_shares": {"Si": 0.02, "O": 0.25, "Hf": 0.0, "V": 0.73, "Pa": 0.0}, "threshold_shift_V": -0.931, "largest_force_left_eV_per_angstrom": 0.115, "dopants": {"Pa": {"effective_coordination_number": 5.1, "oxygen_bond_angstrom": 2.151, "share_of_its_oxygens_on_Si": 0.16, "share_of_its_oxygens_on_Hf": 0.6}, "V": {"effective_coordination_number": 3.79, "oxygen_bond_angstrom": 1.721, "share_of_its_oxygens_on_Si": 0.5, "share_of_its_oxygens_on_Hf": 0.25}}, "Si_O_Si_bridges": 43, "oxygens_on_one_Si": 10, "O_O_bonds": 0}, "structure_from_the_learned_potentials": {"cell_angstrom": [10.5, 10.5, 30.0], "elements": "Si Si O O Si O Si O Si Si O O O O O O Si O O Si O O Si O O O O O Si O O O O Si O O Si Si O O Si O Si Si O O Si Si O O O O O O Si O O O O O O O Si O O Si O Si Si O O Si O O O O O O Hf O Hf O O O Hf O O O O O O O Hf O O Hf O O O Hf O Hf Hf Hf Hf O Hf O Hf Hf O Hf O O O O O Hf O O Hf Hf O O Hf Hf O O O O O O O O O Hf Hf O O O Hf O Hf Hf O O V Pa O O V O O O O O O O O O Pa O Pa O O Pa O O Pa Pa O O", "tags": "0101000011100001110111100100111111100110000111000101011000111001111011102221111221112111112212221111212212212112212121122121211112111222112111121111111111111111111111111111", "positions_angstrom": [[4.026, 0.804, 6.159], [8.25, 2.763, 12.255], [7.85, 9.579, 5.313], [8.128, 5.625, 9.93], [6.425, 9.243, 6.07], [7.815, 1.216, 8.527], [9.622, 6.257, 5.988], [5.628, 2.714, 8.806], [5.158, 7.56, 11.171], [1.773, 3.264, 10.169], [7.696, 6.442, 12.456], [0.784, 2.546, 5.468], [5.471, 4.987, 5.519], [0.204, 5.222, 5.288], [9.85, 6.064, 7.607], [6.204, 7.359, 9.936], [6.78, 1.883, 9.627], [2.047, 9.904, 9.528], [6.724, 6.075, 7.58], [6.703, 6.021, 9.209], [9.073, 4.207, 12.149], [3.281, 3.879, 10.032], [6.519, 6.545, 13.581], [9.876, 7.841, 5.641], [8.093, 5.905, 5.478], [5.703, 9.008, 11.666], [2.8, 4.302, 5.407], [1.184, 4.244, 7.48], [8.678, 5.674, 11.468], [6.111, 0.689, 10.496], [1.518, 6.372, 9.155], [1.912, 1.92, 9.349], [3.737, 4.882, 14.85], [4.605, 3.95, 9.099], [5.59, 5.001, 9.786], [3.598, 0.368, 7.692], [8.024, 10.09, 8.436], [2.136, 6.909, 10.572], [5.176, 6.638, 12.553], [4.524, 2.376, 6.003], [1.084, 0.961, 5.771], [5.212, 10.276, 5.686], [9.383, 9.387, 5.883], [9.554, 0.15, 12.438], [6.44, 5.352, 14.631], [2.504, 10.273, 12.169], [1.238, 4.073, 5.869], [2.177, 0.593, 8.481], [4.113, 4.438, 7.66], [1.611, 10.06, 15.561], [6.049, 7.687, 5.672], [3.694, 7.373, 10.512], [2.629, 0.649, 5.29], [7.955, 9.444, 9.913], [6.926, 9.917, 11.111], [6.734, 9.429, 7.673], [9.28, 9.691, 7.488], [1.032, 0.646, 7.359], [7.591, 2.737, 10.747], [9.917, 6.806, 18.251], [1.296, 8.133, 11.124], [10.432, 10.447, 5.19], [4.257, 4.004, 6.102], [9.31, 1.557, 15.417], [10.191, 6.192, 11.554], [1.504, 9.726, 11.057], [0.428, 4.19, 9.752], [0.467, 5.274, 8.501], [0.568, 9.116, 14.784], [0.0, 10.341, 11.163], [5.801, 0.198, 14.479], [6.55, 6.152, 5.986], [5.238, 9.971, 23.998], [7.703, 8.552, 22.656], [2.688, 10.094, 24.112], [6.333, 3.312, 20.219], [6.466, 6.691, 20.484], [10.433, 1.436, 22.058], [0.004, 1.371, 19.78], [10.211, 10.122, 24.155], [9.539, 1.548, 23.802], [8.59, 8.398, 19.821], [10.426, 8.417, 22.075], [4.136, 10.45, 16.361], [9.306, 4.885, 23.669], [1.707, 3.282, 16.532], [0.826, 4.767, 13.84], [6.399, 10.294, 20.38], [1.788, 6.617, 16.164], [10.485, 4.917, 21.987], [2.799, 6.752, 24.039], [7.728, 4.7, 22.485], [5.359, 4.822, 16.267], [0.303, 3.211, 23.948], [8.172, 6.577, 24.13], [6.459, 10.156, 22.429], [7.247, 2.674, 13.477], [1.371, 7.957, 13.944], [5.122, 5.184, 22.011], [2.893, 10.382, 17.952], [5.267, 1.496, 22.193], [5.015, 8.553, 19.834], [3.942, 8.434, 23.55], [1.632, 3.207, 22.423], [5.101, 1.621, 19.874], [2.455, 8.461, 22.136], [1.344, 10.158, 22.505], [7.99, 3.308, 16.733], [3.994, 1.248, 23.803], [7.749, 10.279, 18.738], [6.568, 1.523, 18.358], [9.365, 8.227, 23.707], [0.112, 6.637, 24.011], [5.128, 8.525, 21.893], [2.533, 4.999, 22.195], [8.6, 5.037, 19.689], [5.52, 1.938, 24.81], [5.089, 4.922, 19.915], [4.04, 8.574, 17.956], [8.39, 3.157, 24.511], [6.668, 6.526, 22.612], [0.078, 4.93, 19.878], [7.778, 1.067, 23.081], [9.95, 3.205, 18.46], [4.062, 5.135, 23.704], [2.53, 3.16, 18.503], [7.982, 10.22, 12.296], [3.908, 10.285, 19.791], [6.493, 8.486, 18.439], [3.219, 3.212, 23.873], [9.754, 10.267, 18.618], [1.442, 1.342, 18.312], [1.142, 3.147, 20.343], [5.291, 6.964, 23.986], [2.472, 1.343, 22.281], [1.426, 6.662, 22.441], [7.811, 3.233, 18.786], [1.003, 10.204, 20.5], [5.751, 4.49, 24.49], [3.809, 3.315, 20.187], [0.092, 8.578, 19.707], [5.402, 2.864, 15.913], [7.744, 6.775, 18.903], [6.58, 3.005, 23.571], [3.929, 1.733, 18.217], [9.492, 1.766, 12.512], [9.517, 6.85, 16.539], [2.748, 6.767, 17.968], [0.934, 6.758, 20.365], [8.527, 1.591, 19.875], [0.69, 4.771, 12.235], [1.393, 3.189, 11.749], [9.793, 5.346, 15.867], [2.137, 5.774, 11.805], [3.973, 4.684, 17.932], [6.435, 5.115, 18.221], [4.586, 6.804, 16.259], [2.881, 1.996, 14.126], [10.016, 8.315, 15.755], [7.853, 6.98, 16.78], [10.288, 3.121, 16.177], [10.16, 9.954, 13.738], [3.402, 0.239, 14.161], [3.938, 6.744, 19.804], [1.528, 5.018, 18.505], [2.897, 6.56, 14.328], [3.97, 8.602, 14.373], [7.315, 10.194, 16.688], [5.635, 8.844, 15.978], [7.005, 1.683, 15.472], [1.574, 8.676, 18.308], [6.691, 7.926, 14.396]]}, "structure_after_r2SCAN": {"cell_angstrom": [10.5, 10.5, 30.0], "elements": "Si Si O O Si O Si O Si Si O O O O O O Si O O Si O O Si O O O O O Si O O O O Si O O Si Si O O Si O Si Si O O Si Si O O O O O O Si O O O O O O O Si O O Si O Si Si O O Si O O O O O O Hf O Hf O O O Hf O O O O O O O Hf O O Hf O O O Hf O Hf Hf Hf Hf O Hf O Hf Hf O Hf O O O O O Hf O O Hf Hf O O Hf Hf O O O O O O O O O Hf Hf O O O Hf O Hf Hf O O V Pa O O V O O O O O O O O O Pa O Pa O O Pa O O Pa Pa O O", "tags": "0101000011100001110111100100111111100110000111000101011000111001111011102221111221112111112212221111212212212112212121122121211112111222112111121111111111111111111111111111", "positions_angstrom": [[4.026, 0.804, 6.159], [8.142, 2.911, 12.102], [7.85, 9.579, 5.313], [8.094, 5.741, 9.926], [6.425, 9.243, 6.07], [7.815, 1.216, 8.527], [9.622, 6.257, 5.988], [5.628, 2.714, 8.806], [5.093, 7.66, 11.054], [1.761, 3.262, 10.179], [7.645, 6.605, 12.433], [0.784, 2.546, 5.468], [5.471, 4.987, 5.519], [0.204, 5.222, 5.288], [9.85, 6.064, 7.607], [6.129, 7.425, 9.83], [6.813, 1.946, 9.598], [1.956, 9.837, 9.426], [6.724, 6.075, 7.58], [6.667, 6.06, 9.198], [8.982, 4.34, 12.142], [3.269, 3.867, 10.019], [6.402, 6.736, 13.489], [9.876, 7.841, 5.641], [8.093, 5.905, 5.478], [5.642, 9.1, 11.551], [2.8, 4.302, 5.407], [1.184, 4.244, 7.48], [8.629, 5.813, 11.463], [6.226, 0.818, 10.591], [1.49, 6.394, 9.14], [1.896, 1.887, 9.4], [3.472, 5.108, 14.627], [4.605, 3.951, 9.104], [5.569, 5.028, 9.783], [3.598, 0.368, 7.692], [8.024, 10.09, 8.436], [2.098, 6.958, 10.543], [5.09, 6.754, 12.432], [4.524, 2.376, 6.003], [1.084, 0.961, 5.771], [5.212, 10.276, 5.686], [9.383, 9.387, 5.883], [9.515, 0.277, 12.36], [6.252, 5.556, 14.546], [2.48, 10.447, 11.959], [1.238, 4.073, 5.869], [2.177, 0.593, 8.481], [4.113, 4.438, 7.66], [1.532, 10.285, 15.641], [6.049, 7.687, 5.672], [3.634, 7.456, 10.399], [2.629, 0.649, 5.29], [7.942, 9.466, 9.918], [6.942, 9.962, 11.13], [6.734, 9.429, 7.673], [9.28, 9.691, 7.488], [1.032, 0.646, 7.359], [7.587, 2.972, 10.566], [9.537, 7.002, 17.978], [1.286, 8.174, 11.15], [10.432, 10.447, 5.19], [4.257, 4.004, 6.102], [8.99, 1.961, 15.198], [10.161, 6.276, 11.503], [1.442, 9.763, 10.972], [0.42, 4.198, 9.75], [0.467, 5.274, 8.501], [0.455, 9.429, 14.784], [-0.068, 10.344, 11.105], [5.601, 0.442, 14.258], [6.55, 6.152, 5.986], [4.804, 10.251, 23.76], [7.269, 8.832, 22.417], [2.254, 10.375, 23.873], [5.927, 3.561, 19.964], [6.064, 6.962, 20.245], [10.002, 1.723, 21.817], [-0.382, 1.636, 19.569], [9.777, 10.402, 23.916], [9.105, 1.828, 23.563], [8.201, 8.639, 19.549], [9.992, 8.655, 21.824], [4.054, 10.647, 16.193], [8.872, 5.166, 23.43], [1.275, 3.431, 16.312], [0.644, 4.869, 13.788], [5.989, 10.564, 20.136], [1.531, 6.818, 15.939], [10.053, 5.217, 21.742], [2.365, 7.032, 23.801], [7.293, 4.98, 22.246], [5.009, 5.028, 16.062], [-0.131, 3.491, 23.71], [7.738, 6.858, 23.891], [6.025, 10.436, 22.19], [7.078, 2.778, 13.262], [1.228, 8.322, 13.88], [4.701, 5.437, 21.767], [2.528, 10.611, 17.604], [4.833, 1.776, 21.954], [4.584, 8.827, 19.6], [3.508, 8.714, 23.312], [1.198, 3.487, 22.184], [4.691, 1.86, 19.587], [2.021, 8.741, 21.897], [0.91, 10.438, 22.267], [7.66, 3.638, 16.524], [3.56, 1.528, 23.564], [7.389, 10.54, 18.534], [6.208, 1.785, 18.07], [8.93, 8.507, 23.468], [-0.322, 6.918, 23.772], [4.696, 8.801, 21.652], [2.099, 5.28, 21.956], [8.201, 5.296, 19.454], [5.086, 2.218, 24.572], [4.673, 5.16, 19.69], [3.616, 8.772, 17.724], [7.956, 3.438, 24.272], [6.234, 6.806, 22.374], [-0.322, 5.189, 19.639], [7.344, 1.348, 22.842], [9.556, 3.444, 18.249], [3.628, 5.415, 23.466], [2.127, 3.379, 18.271], [7.999, 10.162, 12.337], [3.51, 10.552, 19.522], [6.072, 8.77, 18.206], [2.784, 3.492, 23.635], [9.384, 10.528, 18.411], [1.116, 1.554, 18.181], [0.735, 3.425, 20.114], [4.857, 7.244, 23.748], [2.038, 1.623, 22.043], [0.992, 6.942, 22.203], [7.419, 3.476, 18.578], [0.59, 10.466, 20.29], [5.316, 4.771, 24.252], [3.405, 3.537, 19.947], [-0.29, 8.856, 19.494], [5.128, 3.095, 15.689], [7.341, 7.016, 18.683], [6.146, 3.285, 23.332], [3.551, 1.99, 17.915], [9.356, 1.869, 12.21], [9.126, 7.232, 16.305], [2.314, 6.991, 17.816], [0.578, 7.01, 20.078], [8.124, 1.833, 19.647], [0.624, 4.839, 12.19], [1.348, 3.258, 11.755], [9.34, 5.812, 15.481], [2.101, 5.844, 11.788], [3.566, 4.956, 17.736], [6.046, 5.382, 17.987], [4.268, 7.036, 16.035], [2.809, 2.205, 13.922], [9.776, 8.71, 15.657], [7.454, 7.398, 16.588], [9.862, 3.585, 15.998], [10.232, 10.421, 13.74], [3.296, 0.454, 13.96], [3.54, 6.99, 19.593], [1.086, 5.219, 18.22], [2.752, 6.859, 14.178], [3.836, 8.828, 14.216], [7.066, 10.424, 16.479], [5.418, 9.006, 15.891], [6.721, 1.884, 15.298], [1.183, 8.915, 18.11], [6.501, 8.145, 14.252]]}, "run_times": ["melt and quench of 2 cells with the learned potential PET-MAD, 64 runs (172 atoms): 1,989 to 6,439 s each on 4 vCPUs (AMD EPYC, Intel Xeon).", "r²SCAN relaxation, 128 runs (172 atoms): 423 to 2,079 s each on 16 vCPUs (AMD EPYC, Intel Xeon).", "HSE06 single point, 4 runs (172 atoms): 623 to 1,666 s each on 16 vCPUs (AMD EPYC, Intel Xeon)."]}